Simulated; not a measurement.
{"formula": "Fe3Pt5", "space_group": "Ibam", "property": "magnetic ground state among collinear orders", "method": {"name": "r²SCAN", "program": "dft", "known_error": "On metals of V to Ni other than oxides and halides in our tests, it told rightly whether a magnet has a net moment or is an antiferromagnet in 82 of 96, made strong magnets' net moments 14% too large on average, and gave moments to 13 of 22 that have no magnetic order. Its competing phases and elements may have used any of our builds. Put on one zero, their energies agreed within 0.13 meV per atom in nine of ten, but about one magnetic run in fifty ended in another state."}, "notes": ["The moments are spins alone, and a site's is that within a sphere whose radius is about 0.4 of its atom's shortest bond.", "A label such as Fe1 counts that element's sites, in the structure's order.", "The values with spin–orbit coupling rest on a further run, with no atom moved and the spins started along c. All the others leave it out.", "Moments that are too large can reverse the polarisation's sign, as they do in iron.", "r²SCAN puts the magnetic metals Cr, Fe and Co too low in energy beside many of their compounds, so one that has been made can seem unstable, most of all where that element is among its competing phases.", "In our tests r²SCAN made most magnetic metals' net moments too large, a few by over half. A weak moment can be several times too large, and even a large one may not be real."], "caution": "Some of these results are doubtful; see the notes after them.", "values": {"magnetic_order": "ferromagnetic", "kind_of_order_is_decided_in_this_method": true, "net_moment_μB_per_formula_unit": 11.8, "magnetisation_T": 1.19, "site_moments_μB": {"Fe1": 3.39, "Fe2": 3.41, "Pt1": 0.38, "Pt2": 0.4, "Pt3": 0.41}, "spin_polarisation_at_fermi_level_percent": -46, "with_spin_orbit": {"sizes_of_spin_moments_μB": {"Fe": 3.39, "Pt": 0.38}, "net_spin_moment_μB_per_formula_unit": 11.68}, "without_it_on_the_same_k_points": {"sizes_of_spin_moments_μB": {"Fe": 3.4, "Pt": 0.4}, "net_spin_moment_μB_per_formula_unit": 11.83}, "list_of_orders": [{"order": "parallel spins", "energy_meV_per_magnetic_atom": 0}, {"order": "spins opposed in none of the Fe1–Fe2 pairs at 2.85 Å and all of the Fe2–Fe2 pairs at 3.69 Å", "energy_meV_per_magnetic_atom": 85}, {"order": "spins opposed in half of the Fe1–Fe2 pairs at 2.85 Å and none of the Fe2–Fe2 pairs at 3.69 Å", "energy_meV_per_magnetic_atom": 96}, {"order": "spins opposed in all of the Fe1–Fe2 pairs at 2.85 Å and half of the Fe2–Fe2 pairs at 3.69 Å", "energy_meV_per_magnetic_atom": 96}]}, "structure": {"cell": {"a": 5.435, "b": 10.846, "c": 7.816}, "sites": [["Fe", "4a", 0, 0, 0.25], ["Fe", "8j", 0.2296, 0.3645, 0], ["Pt", "4b", 0.5, 0, 0.25], ["Pt", "8g", 0, 0.2449, 0.25], ["Pt", "8j", 0.2263, 0.1112, 0]], "relaxed_in": "r²SCAN", "starting_structure": "a calculated one, made by putting other elements into a structure from the Materials Project or the Crystallography Open Database and relaxing it with the learned potential PET-OMat"}, "ground_state": {"method": "r²SCAN", "program": "dft", "energy_above_hull_meV_per_atom": 14}, "notes_on_the_results": {"notes": ["By their coarse meshes of k-points, the list's energies can be several meV off.", "The polarisation is averaged over about 0.1 eV, and is negative since it favours the minority spin.", "Another structure of this formula, one from Alexandria in space group Cmmm, lies 13 meV per atom below the crystal.", "This is the lowest state found from 15 collinear starts. The list's distances and energies, per Fe, are from rougher runs with fewer k-points, on the structure relaxed from parallel spins. With the two compared states relaxed and with the full k-points, the best other state lies 83 meV per Fe higher. The list leaves out further states, from +99 up."]}}